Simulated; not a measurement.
{"formula": "BaDy2PdO5", "space_group": "P4/mbm", "property": "effective masses", "method": {"name": "r²SCAN without spin–orbit coupling or phonons, as the bare bands' conductivity masses, averaged over each edge's carriers at 300 K", "program": "Our DFT code and BoltzTraP2 26.3.1"}, "notes": ["A carrier's mass is the harmonic mean over directions.", "The distance to the next band is the least at one k-point, among the states within 0.1 eV of the edge.", "Real 4f levels, which are left out, can lie within the gap, and then take the place of a band edge.", "Coordinates of k are in the reciprocal axes of the conventional cell.", "The remaining notes are on the crystal's structure and ground state.", "Dy is calculated as trivalent, with its 4f electrons held in the core, so their moment and levels are left out. Its PAW file is pslibrary's, regenerated with an added f projector that was set by agreement with VASP.", "The gap in r²SCAN is usually too narrow, but the 4f levels that are left out, above all Pr's and Tb's, can really lie inside a wide gap, and make the real one narrower still."], "caution": "Some of these results are doubtful; see the notes after them.", "structure": {"cell": {"a": 6.512, "c": 5.855}, "sites": [["Ba", "2a", 0, 0, 0], ["Dy", "4h", 0.1731, 0.6731, 0.5], ["Pd", "2d", 0, 0.5, 0], ["O", "2b", 0, 0, 0.5], ["O", "8k", 0.3591, 0.8591, 0.259]], "relaxed_in": "r²SCAN", "starting_structure": "a measured one from the Crystallography Open Database"}, "values": {"electron_mass_mₑ": 3.3, "electron_masses_by_direction_mₑ": {"in the ab plane": 5.8, "along c": 1.8}, "electron_density_of_states_mass_mₑ": 8.7, "effective_density_of_conduction_states_at_300_K_per_cm3": 6.5e+20, "conduction_bottom_at": "near k = (0.32, 0.25, 0.5)", "distance_to_the_next_conduction_band_eV": 0.0, "hole_mass_mₑ": 3.0, "hole_masses_by_direction_mₑ": {"in the ab plane": 3.5, "along c": 2.5}, "hole_density_of_states_mass_mₑ": 5.4, "effective_density_of_valence_states_at_300_K_per_cm3": 3.1e+20, "valence_top_at": "Z", "distance_to_the_next_valence_band_eV": 0.0}, "ground_state": {"method": "r²SCAN", "program": "our DFT code", "energy_above_hull_meV_per_atom": 0, "magnetic_order_without_4f_moments": "none"}, "notes_on_the_results": {"on_the_method": {"known_error": "We have no test on bands as narrow as its electrons' and holes', whose masses depend strongly on the functional, and whose real carriers often hop as small polarons."}}, "run_times": {"this_property": ["Our DFT code, r²SCAN single point with band energies, 2 runs (18 atoms, 36 k-points): 7 s (bands at 1 k-point) and 16 s (bands at 30 k-points) on 4 vCPUs (AMD EPYC).", "Our DFT code, r²SCAN single point with band energies, 4 runs (18 atoms, 36 k-points): from 18 s (bands at 252 k-points) to 23 s (bands at 320 k-points) on 16 vCPUs (AMD EPYC), summing to 82 s.", "BoltzTraP2, band interpolation and Boltzmann transport (18 atoms, 8 bands, 417 irreducible k-points): 6 s on 4 vCPUs (AMD EPYC).", "Together these used 24 vCPU-minutes."]}}